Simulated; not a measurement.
{"title": "Mg(C₅H₅)₂(g) → MgC₅H₅* + C₅H₅*, at two top atoms that face each other across a trough (bare In and bare N) on InN(11-20)", "sort": "dissociative adsorption", "process": "epitaxy on InN from the vapour, or its doping, pretreatment or contamination", "equation": "Mg(C₅H₅)₂(g) → MgC₅H₅* + C₅H₅*", "surface": "InN(11-20): the unreconstructed a-plane. It is clean. The site is two top atoms that face each other across a trough (In and N), which are bare. In the equation, * marks a group on the surface.", "molecules": ["magnesocene"], "series": [{"series": "dissociative adsorption, as the crystal changes (reaction: Mg(C₅H₅)₂(g) → MgC₅H₅* + C₅H₅*; face: (11-20); cover of the other sites: none; site: two top atoms that face each other across a trough)", "what_changes": "the crystal", "here": "InN, at two top atoms that face each other across a trough (bare In and bare N)"}, {"series": "dissociative adsorption, as the face changes (reaction: Mg(C₅H₅)₂(g) → MgC₅H₅* + C₅H₅*; crystal: InN; cover of the other sites: none; at two top atoms that face each other across a trough (bare In and bare N))", "what_changes": "the face", "here": "(11-20)"}, {"series": "dissociative adsorption, as the site changes (reaction: Mg(C₅H₅)₂(g) → MgC₅H₅* + C₅H₅*; crystal: InN; face: (11-20); cover of the other sites: none)", "what_changes": "the site", "here": "at two top atoms that face each other across a trough (bare In and bare N)"}], "method": {"slab": "The slab has 5 atomic layers, and was built at the bulk's r²SCAN+rVV10 lattice constants. Its lowest layer is held, as is the underside's ending of H. The top's reconstruction and cover were chosen, and weren't tested against others. For this record DFT relaxed all but the 32 held atoms of the slab's 96 (In₄₀N₄₀H₁₆), in a periodic cell of 12.25 by 11.41 Å at 90° (1.40 nm²) that is 27.5 Å high.", "dft": "Plane-wave PAW DFT in our DFT code, with a cutoff of 510 eV (around which the plane waves fade out), a 2×2 mesh of k-points shifted from Γ by 0.5 and 0.5 of a step, Gaussian smearing of 0.02 eV and a dipole correction. Each gas is one molecule in a box, at the same cutoff. Structures were converged on r²SCAN+rVV10's own forces, to 0.03 eV/Å unless a doubt says otherwise, by our optimiser, in which a learned potential only chooses the next point. Each energy is then a single point with a search for lower electronic states, magnetic ones included. The values in HSE06-D3(BJ), rev-vdW-DF2 and RPBE are such single points on r²SCAN+rVV10's structures, and not those methods' own minima or saddles. RPBE has no dispersion term, so can put a state that dispersion binds, as it does a large adsorbed molecule, far too high. The values on a finer k-mesh are single points on the same structures. VASP 6.6.1 repeated r²SCAN+rVV10's single points, with its own PAW datasets and a cutoff of 600 eV.", "search": "Paths were searched with the potential PET-MAD (PET-MAD-S 1.6, learned from r²SCAN without spin), with D3(BJ) added. From 2 choices of reacting atoms it relaxed 112 poses with the bonds half made, tried to climb from 20 of them to saddles, and drove the bonds from 26 other starts, and found 7 paths, repeats included. The choices were of these sorts: MgC₅H₅ goes to the In atom and C₅H₅ to the N atom; MgC₅H₅ goes to the N atom and C₅H₅ to the In atom. One of the lowest paths was then tried in DFT. Each saddle has a negative curvature in DFT, and was followed down on both sides. A lower path, or another reaction altogether, may exist. Any barrier between the gas and the path's start wasn't searched for in DFT.", "zero_point_terms": "They are harmonic, from the vibrations of 19 atoms at and around the reacting bonds, with all the others held. Each is for r²SCAN+rVV10's own states, and needn't suit a method whose value is between others. None is given for a value whose free molecule isn't wholly among those atoms.", "warnings": "The optimiser's points go through the program's interface for dynamics, which can warn of a trajectory's energy whenever the search jumps to an unrelated structure. A real change of electronic state at a given structure shows against its single point, and is then listed as a doubt."}, "known_errors": ["This sort of step missed our check against measurements. Against 3 measured activation energies of hydrides' and HCl's sticking on Si(001) and Ge(001), with zero-point terms added and the lowest of our mechanisms for each, r²SCAN+rVV10 was off by 0.33 eV on average (98% of their mean size), and too low in each. On the same structures the error was 0.26 eV (77%) in HSE06-D3(BJ), 0.21 eV (62%) in rev-vdW-DF2, 0.19 eV (57%) in RPBE. An apparent activation energy of sticking is only a rough measure of the saddle's energy from the gas.", "In 94 random steps of this kind, a second search with two to four times the tries found a path more than 0.1 eV lower, or one with no barrier, in 6, where barriers averaged 1.0 eV. Six slower ones hadn't ended, and neither search can find a mechanism that wasn't among its routes.", "On our structures, mostly of non-metals, VASP's single points repeated 133 of r²SCAN+rVV10's barriers to 0.008 eV on average (1% of their mean size), and 159 reaction energies to 0.012 eV (1%). A finer k-mesh moved such values by under 0.01 eV on average (under 1%), and by 0.17 eV at most.", "Energies are electronic ones, extrapolated to no smearing, with no zero-point, thermal or entropy terms and no spin–orbit coupling. They hold for this slab and coverage, and the slab's size wasn't varied for this case."], "doubts": ["Some of these results are doubtful; see the notes after them."], "reacting_bonds": {"site_and_mechanism": "MgC₅H₅ goes to the N atom and C₅H₅ to the In atom", "bonds_to_form": ["Mg97–N4", "C98–In10"], "bonds_to_break": ["Mg97–C98", "Mg97–C99", "Mg97–C100", "Mg97–C101", "Mg97–C102"]}, "outcome": "Two saddles were found on the path.", "values": [{"quantity": "barrier", "definition": "The energy of saddle 2 less that of the path's start. It's the path's largest rise from a minimum to a later saddle.", "eV": {"r²SCAN+rVV10": 1.39, "HSE06-D3(BJ)": 1.43, "rev-vdW-DF2": 1.23, "RPBE": 1.13, "r²SCAN+rVV10 on a finer k-mesh": 1.39, "r²SCAN+rVV10 in VASP": 1.38}, "agreement": "The slab's 3 methods with dispersion span 0.20 eV, or 14% of r²SCAN+rVV10's value.", "zero_point_term_to_add_eV": {"r²SCAN+rVV10": -0.05}}, {"quantity": "saddle's energy from the gas", "definition": "The energy of saddle 2 less that of the reactants apart. It's negative where the saddle lies below the gas's level.", "eV": {"r²SCAN+rVV10": -0.69, "HSE06-D3(BJ)": -0.9, "rev-vdW-DF2": -0.5, "RPBE": 0.89, "r²SCAN+rVV10 on a finer k-mesh": -0.69, "r²SCAN+rVV10 in VASP": -0.7}, "agreement": "The slab's 3 methods with dispersion agree on the sign, and span 0.40 eV, or 58% of r²SCAN+rVV10's value. RPBE, without dispersion, has the opposite sign to r²SCAN+rVV10."}, {"quantity": "reverse barrier", "definition": "The energy of saddle 1 less that of intermediate 2. It's the largest such rise on the way back from the path's end.", "eV": {"r²SCAN+rVV10": 0.55, "HSE06-D3(BJ)": 0.61, "rev-vdW-DF2": 0.6, "RPBE": 0.77, "r²SCAN+rVV10 on a finer k-mesh": 0.55, "r²SCAN+rVV10 in VASP": 0.56}, "agreement": "The slab's 3 methods with dispersion span 0.06 eV, or 11% of r²SCAN+rVV10's value.", "zero_point_term_to_add_eV": {"r²SCAN+rVV10": -0.02}}, {"quantity": "adsorption energy", "definition": "The energy of the path's start less that of the reactants apart. It's negative where the gas binds, before it reacts. In that state a ligand has slipped on its centre (Mg97–C108, Mg97–C109 and Mg97–C110 parted). Only places near the reacting sites were searched.", "eV": {"r²SCAN+rVV10": -2.08, "HSE06-D3(BJ)": -2.33, "rev-vdW-DF2": -1.73, "RPBE": -0.24, "r²SCAN+rVV10 on a finer k-mesh": -2.08, "r²SCAN+rVV10 in VASP": -2.08}, "agreement": "The slab's 3 methods with dispersion agree on the sign, and span 0.60 eV, or 29% of r²SCAN+rVV10's value. RPBE, without dispersion, has the same sign as r²SCAN+rVV10."}, {"quantity": "reaction energy", "definition": "The energy of the path's end less that of the reactants apart. It's negative where the step releases energy. The product is the minimum in which this path ends, and may not be the lowest.", "eV": {"r²SCAN+rVV10": -0.84, "HSE06-D3(BJ)": -0.99, "rev-vdW-DF2": -0.62, "RPBE": 0.88, "r²SCAN+rVV10 on a finer k-mesh": -0.84, "r²SCAN+rVV10 in VASP": -0.85}, "agreement": "The slab's 3 methods with dispersion agree on the sign, and span 0.37 eV, or 44% of r²SCAN+rVV10's value. RPBE, without dispersion, has the opposite sign to r²SCAN+rVV10."}], "rate_constants": {"about": "log₁₀ of rates in s⁻¹ over one saddle at one site, by harmonic transition-state theory. Each takes its method's energies, and r²SCAN+rVV10's quantum vibrations of the atoms that the zero-point terms cover, with those under 50 cm⁻¹ raised to that. The spread is that of the methods with dispersion. It isn't the whole error, since tunnelling, other paths, anharmonic motion and the other atoms' entropy are left out. None is given where a barrier is too low for the theory, or from a molecule that the method binds by under 3kT. They haven't been checked against measurements, and aren't rates of growth or etching.", "tables": [{"of": "From the path's start over saddle 2. The molecule can desorb instead, so this doesn't rank gases by how readily they react.", "rates": [{"celsius": 400, "log10_per_second": {"r²SCAN+rVV10": 2.6, "HSE06-D3(BJ)": 2.3, "rev-vdW-DF2": 3.8, "RPBE": 4.5}, "spread_in_decades": 1.5}, {"celsius": 550, "log10_per_second": {"r²SCAN+rVV10": 4.5, "HSE06-D3(BJ)": 4.2, "rev-vdW-DF2": 5.4, "RPBE": 6.1}, "spread_in_decades": 1.2}, {"celsius": 700, "log10_per_second": {"r²SCAN+rVV10": 5.8, "HSE06-D3(BJ)": 5.6, "rev-vdW-DF2": 6.6, "RPBE": null}, "spread_in_decades": 1.0}]}, {"of": "Backwards from intermediate 2 over saddle 1.", "rates": [{"celsius": 400, "log10_per_second": {"r²SCAN+rVV10": 8.6, "HSE06-D3(BJ)": 8.2, "rev-vdW-DF2": 8.2, "RPBE": 7.0}, "spread_in_decades": 0.4}, {"celsius": 550, "log10_per_second": {"r²SCAN+rVV10": 9.3, "HSE06-D3(BJ)": 9.0, "rev-vdW-DF2": 9.0, "RPBE": 8.0}, "spread_in_decades": 0.3}, {"celsius": 700, "log10_per_second": {"r²SCAN+rVV10": 9.8, "HSE06-D3(BJ)": 9.5, "rev-vdW-DF2": 9.6, "RPBE": 8.7}, "spread_in_decades": 0.3}]}]}, "notes": ["Where two minima follow each other on the path, the saddle between them wasn't located. They can differ in conformation or in bonding.", "The first search's path had its top at -0.69 eV from the reactants apart in r²SCAN+rVV10, and a saddle at which none of the step's bonds was clearly changing. So the search was repeated from another seed. That gave a path whose saddles and end reach -0.60 eV, and whose last energy, with any further reactions, is -1.59 eV. It was less sound or not clearly better, so this record gives the first. The first's last energy is -0.84 eV."], "states": {"about": "All of these are r²SCAN+rVV10's, unless a key names another method. An atom's number is its place in the cell, and a bonded neighbour is any atom within about 1.3 times the sum of the covalent radii, which at a saddle can be a mere contact. Energies count from the surface before the step, with any arriving gas far away. An imaginary wavenumber is from DFT's curvature along a direction that the optimiser's model gave, so its size is a lower limit. A slab's gap and edges are those of the whole thin slab at its k-points, surface states and underside included, so they aren't the material's own. Those points omit Γ, so they can overstate even the slab's gap, and serve only to compare states. Where a molecule has no bound empty level, its LUMO is a state of its box. The dipole is the whole cell's, and is positive where its positive end is on top.", "in_order": [{"state": "the surface before the step", "is": "a minimum", "bonded_neighbours_Å": {"N4": "In2 2.06, In5 2.08, In22 2.14", "In10": "N12 2.06, N7 2.08, N24 2.14"}, "bader_charges_e": {"N4": -1.43, "In10": 1.43}, "gap_eV": {"r²SCAN+rVV10": 1.49, "HSE06-D3(BJ)": 2.12}, "band_edges_from_the_vacuum_eV": {"r²SCAN+rVV10": {"highest_filled": -5.57, "lowest_empty": -4.07}, "HSE06-D3(BJ)": {"highest_filled": -5.9, "lowest_empty": -3.78}}, "dipole_e_Å": 0.39}, {"state": "the arriving gas", "is": "a molecule of MgC₁₀H₁₀", "lengths_Å": {"Mg97–C98": 2.32, "Mg97–C99": 2.32, "Mg97–C100": 2.32, "Mg97–C101": 2.32, "Mg97–C102": 2.32}, "bonded_neighbours_Å": {"Mg97": "10 C at 2.32 to 2.32", "C98": "H103 1.08, C102 1.42, C99 1.42, Mg97 2.32", "C99": "H104 1.08, C100 1.42, C98 1.42, Mg97 2.32", "C100": "H105 1.08, C99 1.42, C101 1.42, Mg97 2.32", "C101": "H106 1.08, C102 1.42, C100 1.42, Mg97 2.32", "C102": "H107 1.08, C98 1.42, C101 1.42, Mg97 2.32"}, "bader_charges_e": {"Mg97": 1.71, "C98": -0.2, "C99": -0.2, "C100": -0.2, "C101": -0.2, "C102": -0.2}, "homo_lumo_gap_eV": {"r²SCAN+rVV10": 5.24, "HSE06-D3(BJ)": 5.37}}, {"state": "the path's start", "is": "a minimum", "energy_eV": -2.08, "lengths_Å": {"Mg97–N4": 2.05, "C98–In10": 4.69, "Mg97–C98": 2.32, "Mg97–C99": 2.34, "Mg97–C100": 2.42, "Mg97–C101": 2.45, "Mg97–C102": 2.39}, "bonded_neighbours_Å": {"N4": "Mg97 2.05, In2 2.11, In5 2.17, In22 2.18", "In10": "N7 2.06, N12 2.07, N24 2.14", "Mg97": "N4 2.05, C98 2.32, C99 2.34, C112 2.39, C102 2.39, C100 2.42, C111 2.43, C101 2.45", "C98": "H103 1.09, C102 1.42, C99 1.42, Mg97 2.32", "C99": "H104 1.09, C100 1.42, C98 1.42, Mg97 2.34", "C100": "H105 1.08, C101 1.41, C99 1.42, Mg97 2.42", "C101": "H106 1.08, C102 1.41, C100 1.41, Mg97 2.45", "C102": "H107 1.08, C101 1.41, C98 1.42, Mg97 2.39"}, "bader_charges_e": {"N4": -1.67, "In10": 1.4, "Mg97": 1.7, "C98": -0.27, "C99": -0.24, "C100": -0.19, "C101": -0.15, "C102": -0.18, "sum over the atoms from the gas": 0.2}, "gap_eV": {"r²SCAN+rVV10": 1.41, "HSE06-D3(BJ)": 2.06}, "dipole_e_Å": 0.45, "other_bonds_since_the_reactants": "In5–C109 formed, and Mg97–C108, Mg97–C109 and Mg97–C110 parted"}, {"state": "saddle 1", "is": "a saddle", "energy_eV": -0.7, "lengths_Å": {"Mg97–N4": 2.05, "C98–In10": 4.07, "Mg97–C98": 3.42, "Mg97–C99": 3.76, "Mg97–C100": 4.98, "Mg97–C101": 5.36, "Mg97–C102": 4.55}, "angles_deg": {"C98–Mg97–N4": 67, "C99–Mg97–N4": 64, "C100–Mg97–N4": 75, "C101–Mg97–N4": 80, "C102–Mg97–N4": 78, "Mg97–C98–In10": 83}, "imaginary_wavenumber_per_cm": 109, "bonded_neighbours_Å": {"N4": "Mg97 2.05, In2 2.11, In5 2.16, In22 2.22", "In10": "N12 2.07, N7 2.08, N24 2.13", "Mg97": "N4 2.05, C111 2.27, C112 2.30, C110 2.34, C108 2.41, C109 2.41", "C98": "H103 1.08, C102 1.39, C99 1.44", "C99": "H104 1.09, C98 1.44, C100 1.45, In6 2.33", "C100": "H105 1.08, C101 1.39, C99 1.45, In6 2.69", "C101": "H106 1.08, C100 1.39, C102 1.42", "C102": "H107 1.08, C98 1.39, C101 1.42"}, "bader_charges_e": {"N4": -1.65, "In10": 1.43, "Mg97": 1.69, "C98": -0.12, "C99": -0.27, "C100": -0.12, "C101": -0.05, "C102": -0.05, "sum over the atoms from the gas": 0.36}, "gap_eV": {"r²SCAN+rVV10": 0.97, "HSE06-D3(BJ)": 1.53}, "dipole_e_Å": 0.42, "other_bonds_since_the_reactants": "In6–C99 and In6–C100 formed"}, {"state": "intermediate 1", "is": "a minimum", "energy_eV": -1.05, "lengths_Å": {"Mg97–N4": 2.4, "C98–In10": 3.81, "Mg97–C98": 4.45, "Mg97–C99": 4.84, "Mg97–C100": 6.15, "Mg97–C101": 6.54, "Mg97–C102": 5.62}, "other_bonds_since_the_reactants": "In6–C99, In6–C100 and N15–Mg97 formed"}, {"state": "intermediate 2", "is": "a minimum", "energy_eV": -1.25, "lengths_Å": {"Mg97–N4": 3.8, "C98–In10": 2.27, "Mg97–C98": 6.43, "Mg97–C99": 5.17, "Mg97–C100": 5.49, "Mg97–C101": 6.46, "Mg97–C102": 6.43}, "bonded_neighbours_Å": {"N4": "In2 2.04, In5 2.09, In22 2.14", "In10": "N7 2.14, N12 2.14, N24 2.26, C98 2.27", "Mg97": "N15 1.96, C111 2.27, C110 2.27, C112 2.30, C109 2.31, C108 2.32", "C98": "H103 1.09, C99 1.45, C102 1.46, In10 2.27", "C99": "H104 1.08, C100 1.38, C98 1.45", "C100": "H105 1.08, C99 1.38, C101 1.43", "C101": "H106 1.08, C102 1.38, C100 1.43", "C102": "H107 1.08, C101 1.38, C98 1.46"}, "bader_charges_e": {"N4": -1.44, "In10": 1.5, "Mg97": 1.68, "C98": -0.3, "C99": -0.1, "C100": -0.06, "C101": -0.06, "C102": -0.09, "sum over the atoms from the gas": 0.35}, "gap_eV": {"r²SCAN+rVV10": 0.68, "HSE06-D3(BJ)": 1.26}, "dipole_e_Å": 0.3, "other_bonds_since_the_reactants": "N15–Mg97 formed"}, {"state": "saddle 2", "is": "a saddle", "energy_eV": -0.69, "lengths_Å": {"Mg97–N4": 2.43, "C98–In10": 2.27, "Mg97–C98": 6.26, "Mg97–C99": 5.85, "Mg97–C100": 6.98, "Mg97–C101": 6.29, "Mg97–C102": 6.3}, "angles_deg": {"C98–Mg97–N4": 42, "C99–Mg97–N4": 54, "C100–Mg97–N4": 60, "C101–Mg97–N4": 94, "C102–Mg97–N4": 88, "Mg97–C98–In10": 63}, "imaginary_wavenumber_per_cm": 36, "bonded_neighbours_Å": {"N4": "In2 2.10, In5 2.13, In22 2.25, Mg97 2.43", "In10": "N7 2.13, N12 2.14, N24 2.26, C98 2.27", "Mg97": "N15 2.03, N4 2.43, C111 2.30, C112 2.33, C110 2.34, C109 2.40, C108 2.41", "C98": "H103 1.10, C99 1.45, C102 1.47, In10 2.27", "C99": "H104 1.08, C100 1.37, C98 1.45", "C100": "H105 1.08, C99 1.37, C101 1.43", "C101": "H106 1.08, C102 1.38, C100 1.43", "C102": "H107 1.09, C101 1.38, C98 1.47"}, "bader_charges_e": {"N4": -1.57, "In10": 1.48, "Mg97": 1.69, "C98": -0.32, "C99": -0.06, "C100": -0.04, "C101": -0.05, "C102": -0.12, "sum over the atoms from the gas": 0.46}, "gap_eV": {"r²SCAN+rVV10": 1.02, "HSE06-D3(BJ)": 1.59}, "dipole_e_Å": 0.46, "other_bonds_since_the_reactants": "N15–Mg97 formed"}, {"state": "the path's end", "is": "a minimum", "energy_eV": -0.84, "lengths_Å": {"Mg97–N4": 2.42, "C98–In10": 2.4, "Mg97–C98": 6.64, "Mg97–C99": 6.43, "Mg97–C100": 7.11, "Mg97–C101": 6.19, "Mg97–C102": 6.19}, "bonded_neighbours_Å": {"N4": "In2 2.10, In5 2.13, In22 2.26, Mg97 2.42", "In10": "N12 2.13, N7 2.13, N24 2.23, C98 2.40", "Mg97": "N15 2.03, N4 2.42, C111 2.31, C112 2.33, C110 2.34, C109 2.40, C108 2.41", "C98": "H103 1.10, C99 1.42, C102 1.49, In10 2.40", "C99": "H104 1.08, C100 1.40, C98 1.42", "C100": "H105 1.08, C101 1.40, C99 1.40", "C101": "H106 1.08, C100 1.40, C102 1.42", "C102": "H107 1.10, C101 1.42, C98 1.49, In14 2.39"}, "bader_charges_e": {"N4": -1.57, "In10": 1.48, "Mg97": 1.69, "C98": -0.3, "C99": -0.05, "C100": -0.04, "C101": -0.04, "C102": -0.28, "sum over the atoms from the gas": 0.5}, "gap_eV": {"r²SCAN+rVV10": 1.27, "HSE06-D3(BJ)": 1.9}, "dipole_e_Å": 0.69, "other_bonds_since_the_reactants": "In14–C102 and N15–Mg97 formed"}]}, "structures": {"about": "Positions in Å of the reacting groups and the atoms that hold them, with the vacuum along +z. The slab is periodic in its plane, so two bonded atoms may be printed a cell apart. The minima and saddles are r²SCAN+rVV10's.", "the path's start": "In2 6.92 0.14 14.32; N4 7.11 2.21 14.65; In5 5.08 2.98 14.55; In6 11.47 3.04 14.34; N7 5.08 5.08 14.48; In10 6.96 5.88 14.31; N12 7.20 7.92 14.56; In14 11.43 8.72 14.32; N15 5.04 -0.71 14.48; In22 8.16 2.89 12.87; N24 8.18 5.04 12.77; Mg97 7.59 2.33 16.64; C98 9.75 -8.26 16.90; C99 9.86 -9.64 16.54; C100 9.36 -10.41 17.61; C101 8.94 -9.53 18.64; C102 9.18 -8.21 18.21; H103 10.05 -7.39 16.33; H104 10.23 -10.10 15.63; H105 9.33 -11.49 17.64; H106 8.50 -9.82 19.58; H107 8.99 -7.31 18.77; C108 4.72 3.49 17.29; C109 4.00 2.47 16.59; C110 4.59 1.22 16.95; C111 5.65 1.47 17.82; C112 5.73 2.89 18.03; H113 4.50 4.55 17.24; H114 3.01 2.57 16.15; H115 4.29 0.25 16.59; H116 6.23 0.72 18.34; H117 6.37 3.40 18.74", "saddle 1": "In2 7.03 -0.01 14.02; N4 6.94 2.04 14.54; In5 5.08 3.10 14.28; In6 11.23 2.97 14.72; N7 5.08 5.14 14.52; In10 6.99 5.92 14.34; N12 7.19 7.98 14.52; In14 11.43 8.69 14.33; N15 5.12 -0.59 14.64; In22 8.16 2.87 12.88; N24 8.16 5.03 12.79; Mg97 6.14 1.42 16.32; C98 8.97 -8.13 16.72; C99 9.81 -9.25 16.38; C100 10.95 -9.18 17.28; C101 10.81 -8.04 18.06; C102 9.60 -7.40 17.72; H103 8.04 -7.88 16.23; H104 9.50 -10.17 15.90; H105 11.73 -9.93 17.35; H106 11.53 -7.69 18.80; H107 9.24 -6.47 18.15; C108 4.99 3.24 17.38; C109 3.99 2.42 16.77; C110 4.07 1.13 17.37; C111 5.11 1.15 18.32; C112 5.68 2.46 18.32; H113 5.16 4.28 17.15; H114 3.16 2.74 16.14; H115 3.44 0.28 17.12; H116 5.40 0.33 18.96; H117 6.51 2.79 18.94", "saddle 2": "In2 7.12 -0.05 14.11; N4 6.96 1.98 14.61; In5 5.25 3.22 14.32; In6 11.44 2.96 14.32; N7 5.22 5.25 14.54; In10 7.21 6.00 14.70; N12 7.11 8.12 14.43; In14 11.30 8.63 14.48; N15 5.11 -0.58 14.61; In22 8.13 2.89 12.91; N24 8.13 5.05 12.86; Mg97 5.30 0.89 16.00; C98 8.92 6.00 16.20; C99 8.65 5.44 17.51; C100 8.77 6.43 18.46; C101 9.13 7.65 17.80; C102 9.24 7.41 16.45; H103 9.62 5.44 15.56; H104 8.46 4.39 17.70; H105 8.61 6.31 19.52; H106 9.23 8.61 18.29; H107 9.18 8.20 15.71; C108 5.06 2.87 17.36; C109 3.79 2.60 16.76; C110 3.35 1.33 17.22; C111 4.33 0.81 18.09; C112 5.40 1.76 18.16; H113 5.64 3.77 17.24; H114 3.18 3.29 16.19; H115 2.40 0.88 16.98; H116 4.28 -0.13 18.62; H117 6.29 1.66 18.76", "the path's end": "In2 7.11 -0.04 14.10; N4 6.97 1.99 14.61; In5 5.27 3.24 14.31; In6 11.45 2.94 14.30; N7 5.25 5.27 14.55; In10 7.23 6.05 14.63; N12 7.09 8.16 14.41; In14 11.18 8.57 14.64; N15 5.10 -0.56 14.61; In22 8.14 2.88 12.91; N24 8.14 5.05 12.86; Mg97 5.29 0.91 15.99; C98 9.14 6.31 16.06; C99 9.12 5.88 17.41; C100 9.35 6.95 18.27; C101 9.55 8.09 17.50; C102 9.48 7.76 16.12; H103 9.69 5.65 15.37; H104 9.03 4.84 17.71; H105 9.38 6.91 19.35; H106 9.68 9.10 17.88; H107 8.88 8.44 15.50; C108 5.04 2.87 17.36; C109 3.77 2.60 16.76; C110 3.34 1.33 17.22; C111 4.33 0.81 18.09; C112 5.39 1.77 18.16; H113 5.61 3.78 17.23; H114 3.16 3.27 16.18; H115 2.40 0.86 16.97; H116 4.29 -0.13 18.61; H117 6.29 1.67 18.75"}, "notes_on_the_results": {"doubts": ["Off the path, the search met a minimum at -2.18 eV in r²SCAN+rVV10, in which bonds have already changed (Mg97–C98 and Mg97–C99 parted). So there may be an easier way, and no value counts from it.", "At saddle 2 none of the step's own bonds is clearly forming or breaking: each is either well beyond a bond's length or little changed by the unstable mode, in which H105 moves most. So it's either a very loose saddle or that of another motion on the way, such as a group's turning. Values that rest on it are this path's, and a better path may lie lower.", "The path starts where Mg97–C108, Mg97–C109 and Mg97–C110 parted already. No path up to there was converged, so a higher saddle may come first."]}, "run_times": ["relaxations with the learned potential PET-MAD and D3(BJ) (96 atoms): 22 s on 8 vCPUs (Intel Xeon).", "search for the step's paths with the learned potential PET-MAD and D3(BJ), 2 runs (117 atoms): 5,540 to 18,063 s each on 16 vCPUs (AMD EPYC).", "r²SCAN+rVV10 relaxation in our DFT code, with the learned potential PET-MAD choosing the steps, 7 runs (96 to 117 atoms): 88 to 318 s each on 16 vCPUs (AMD EPYC, Intel Xeon).", "r²SCAN+rVV10 single point in our DFT code, with a search for lower electronic states, 16 runs (96 to 117 atoms): 175 to 1,066 s each on 16 vCPUs (AMD EPYC, Intel Xeon, Intel Xeon Platinum 8375C).", "r²SCAN+rVV10 relaxation of a molecule in our DFT code, with the learned potential PET-MAD choosing the steps (21 atoms): 46 s on 8 vCPUs (AMD EPYC).", "r²SCAN+rVV10 single point of a molecule in our DFT code, with a search for lower electronic states, 2 runs (21 atoms): 42 to 45 s each on 8 vCPUs (AMD EPYC, Intel Xeon).", "r²SCAN+rVV10 search for saddles and their ends in our DFT code, with the learned potential PET-MAD choosing the steps, 6 runs (117 atoms): 1,803 to 6,625 s each on 16 vCPUs (AMD EPYC, Intel Xeon).", "rev-vdW-DF2 single point of a molecule in our DFT code, with a search for lower electronic states (21 atoms): 21 s on 8 vCPUs (AMD EPYC).", "RPBE single point of a molecule in our DFT code, with a search for lower electronic states (21 atoms): 12 s on 8 vCPUs (AMD EPYC).", "HSE06-D3(BJ) single point of a molecule in our DFT code, with a search for lower electronic states (21 atoms): 11 s on one H200.", "rev-vdW-DF2 single point in our DFT code, with a search for lower electronic states, 4 runs (96 to 117 atoms): 82 to 1,275 s each on 16 vCPUs (AMD EPYC, Intel Xeon, Intel Xeon 6975P-C).", "RPBE single point in our DFT code, with a search for lower electronic states, 4 runs (96 to 117 atoms): 78 to 339 s each on 16 vCPUs (AMD EPYC, Intel Xeon).", "HSE06-D3(BJ) single point in our DFT code, with a search for lower electronic states (96 atoms): 1,135 s on 16 vCPUs (Intel Xeon).", "r²SCAN+rVV10 single point in our DFT code, with a search for lower electronic states, 4 runs (96 to 117 atoms): 253 to 554 s each on 32 vCPUs (AMD EPYC, AMD EPYC 9755, Intel Xeon).", "rev-vdW-DF2 single points on 4 structures in our DFT code, with a search for lower electronic states (117 atoms): 677 s on 16 vCPUs (AMD EPYC).", "RPBE single points on 4 structures in our DFT code, with a search for lower electronic states (117 atoms): 860 s on 16 vCPUs (Intel Xeon).", "HSE06-D3(BJ) single points on 4 structures in our DFT code, with a search for lower electronic states (117 atoms): 5,606 s on 16 vCPUs (Intel Xeon).", "r²SCAN+rVV10 single points on 4 structures in our DFT code, with a search for lower electronic states (117 atoms): 1,170 s on 32 vCPUs (AMD EPYC).", "r²SCAN+rVV10 force constants by finite differences in our DFT code, 11 runs (96 to 117 atoms): 933 to 4,368 s each on 16 vCPUs (AMD EPYC, Intel Xeon).", "r²SCAN+rVV10 force constants by finite differences in our DFT code (21 atoms): 207 s on 8 vCPUs (AMD EPYC).", "HSE06-D3(BJ) single point in our DFT code, with a search for lower electronic states, 3 runs (117 atoms): 24 to 40 s each on one H100.", "rev-vdW-DF2 single points on 3 structures in our DFT code, with a search for lower electronic states (117 atoms): 378 s on 16 vCPUs (AMD EPYC).", "RPBE single points on 3 structures in our DFT code, with a search for lower electronic states (117 atoms): 509 s on 16 vCPUs (Intel Xeon).", "HSE06-D3(BJ) single points on 3 structures in our DFT code, with a search for lower electronic states (117 atoms): 97 s on one H100.", "r²SCAN+rVV10 single points on 3 structures in our DFT code, with a search for lower electronic states (117 atoms): 1,685 s on 32 vCPUs (AMD EPYC).", "ωB97M-V single point in our DFT code, with a search for lower electronic states (117 atoms): 72 s on one H100."]}